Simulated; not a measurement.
{"formula": "HfS2", "space_group": "P-3m1", "property": "a dopant's or impurity's charge states, levels and formation energy", "of": {"defect": "interstitial Co"}, "series": ["Guests between the atoms in HfS2 (P-3m1)", "Co between the atoms in different crystals"], "results": {"r²SCAN+rVV10": {"method": {"name": "r²SCAN+rVV10 supercell at one k-point, searched from several starting structures in PBEsol, corrected for its size, and set against HSE06's band edges, with the energies of the states that are stable or nearly so from a larger supercell of 108 atoms at four k-points", "program": "VASP 6.6.1 for the supercells and the alignment of the band edges, and our DFT code for the host's permittivities, gap in HSE06 and competing phases, with our own scripts for the search, the relaxations and the size correction", "known_error": "As it's run here, against 10 measured levels of interstitials (all in Si or Ge), this method was 0.08 eV off on average, or 7% of the gap (18% at worst), where guessing mid-gap is 27% off. Any that it didn't find in the gap (2) count as at its edge. That passed our mark. The tests of the method as it's run here weren't blind: the calculation, and our rules for which values count, were refined after results on those cases had been seen, though nothing was fitted to them. Formation energies were checked only for 8 interstitial 3d metals in Si, and were 0.43 eV (16%) from measured ones on average, and mostly too low.", "formation_energies": "They are VASP's, all lowered by 0.04 eV, which is our DFT code's difference from it on single points at a charge of +1, each with its own elements. That is because VASP's PAW files here are lighter."}, "values": {"host_band_gap_in_HSE06_eV": 1.85, "stable_charges": [2, 1, -1], "further_charges_may_be_stable": true, "transition_levels": [{"charges": "+2/+1", "above_valence_band_eV": 0.58, "below_conduction_band_eV": 1.28}, {"charges": "+1/-1", "above_valence_band_eV": 1.66, "below_conduction_band_eV": 0.2}], "formation_energy_with_fermi_level_at_valence_band_top_eV": {"+2": -1.78, "+1": -1.2, "0": 0.52, "-1": 2.11}, "formation_energy_with_fermi_level_in_mid_gap_eV": -0.28, "growth_for_these_energies": {"favours_the_defect": "most", "chemical_potentials_from_elements_at_0_K_eV": {"Co": 0.0}, "in_equilibrium_with": ["elemental Co"]}, "unpaired_electrons": {"+2": 3, "+1": 2, "-1": 0}, "capture_of_a_carrier": {"check_of_the_relaxation_energy": {"method": "r²SCAN+rVV10 in VASP, on its own structures, corrected for each cell's size", "in_the_first_supercell_at_one_k_point_eV": 0.32, "in_108_atoms_with_four_k_points_eV": 0.3}, "charge_before": 2, "captures": "electron", "zero_phonon_line_eV": 1.28, "relaxation_energy_eV": 0.32, "mean_phonon_energy_meV": 22, "huang_rhys_factor": 14.7, "classical_barrier_to_nonradiative_capture_eV": 0.72, "emission_peak_if_radiative_eV": 0.96, "emission_width_at_300_K_eV": 0.31}}, "bader_charges": {"method": "Bader's partition of r²SCAN+rVV10's density in our DFT code, on VASP's structures and spins, in units of e. They are usually much smaller than formal charges.", "by_the_cell's_charge": {"+2": {"guest": 1.05, "nearest_neighbours": [{"element": "S", "count": 6, "mean_charge": -1.13, "in_the_perfect_crystal": -1.12}]}, "+1": {"guest": 0.75, "nearest_neighbours": [{"element": "Hf", "count": 2, "mean_charge": 2.22, "in_the_perfect_crystal": 2.25}, {"element": "S", "count": 6, "mean_charge": -1.15, "in_the_perfect_crystal": -1.12}]}, "−1": {"guest": 0.3, "nearest_neighbours": [{"element": "S", "count": 4, "mean_charge": -1.17, "in_the_perfect_crystal": -1.12}]}}}, "second_code": {"method": "Our DFT code repeated the stable states in r²SCAN+rVV10 as single points on VASP's structures and spins, with its own PAW files and its own energies of the elements. It then searched each for a lower electronic state, with the spin free and the atoms held. The structures, the band edges, any change in a larger supercell and any hydrogen-like estimate are taken from the first calculation, so those aren't checked.", "levels_above_valence_band": {"(+2/+1)": {"VASP_eV": 0.58, "dft_eV": 0.61, "difference_as_percent_of_the_gap": 1.6}, "(+1/−1)": {"VASP_eV": 1.66, "dft_eV": 1.67, "difference_as_percent_of_the_gap": 0.4}}, "formation_energy_from_the_elements_in_mid_gap": {"VASP_eV": -0.23, "dft_eV": -0.28, "difference_as_percent": -17.9}, "search_by_charge": {"+2": "It found no state more than 0.05 eV lower.", "+1": "It found no state more than 0.05 eV lower.", "−1": "It found no state more than 0.05 eV lower."}}}, "HSE06": {"method": {"name": "HSE06 supercell at one k-point, with the atoms relaxed from where r²SCAN+rVV10 left them after a search in PBEsol, and corrected for its size, with r²SCAN+rVV10's changes of energy in a larger supercell of 108 atoms at four k-points", "program": "Our DFT code, after the semilocal runs in VASP 6.6.1, with our own scripts for the search, the relaxations and the size correction", "known_error": "As it's run here, against 9 measured levels of interstitials (all in Si or Ge), this method was 0.13 eV off on average, or 12% of the gap (28% at worst), where guessing mid-gap is 26% off. Any that it didn't find in the gap (2) count as at its edge. That missed our pass mark, since it lacked over a fifth of the levels. It gave no value for 1 more. The tests of the method as it's run here weren't blind: the calculation, and our rules for which values count, were refined after results on those cases had been seen, though nothing was fitted to them."}, "values": {"host_band_gap_eV": 1.86, "stable_charges": [2, 1, 0], "further_charges_may_be_stable": true, "transition_levels": [{"charges": "+2/+1", "above_valence_band_eV": 0.97, "below_conduction_band_eV": 0.89}, {"charges": "+1/0", "above_valence_band_eV": null, "below_conduction_band_eV": null}], "capture_of_a_carrier": {"check_of_the_relaxation_energy": {"method": "r²SCAN+rVV10 in VASP, on its own structures, corrected for each cell's size", "in_the_first_supercell_at_one_k_point_eV": 0.35, "in_108_atoms_with_four_k_points_eV": 0.28, "note": "If the defect's level is nearly degenerate, those four can hide a real Jahn–Teller distortion, and that cell's value may itself be too low."}, "charge_before": 1, "captures": "hole", "zero_phonon_line_eV": 0.97, "relaxation_energy_eV": 0.45, "mean_phonon_energy_meV": 24, "huang_rhys_factor": 19.0, "classical_barrier_to_nonradiative_capture_eV": 0.15, "emission_peak_if_radiative_eV": 0.52, "emission_width_at_300_K_eV": 0.37}}}, "DD-RSH-CAM": {"method": {"name": "DD-RSH-CAM supercell at one k-point, with the atoms relaxed from where r²SCAN+rVV10 left them after a search in PBEsol, and also from where the other hybrid did, and corrected for its size, with r²SCAN+rVV10's changes of energy in a larger supercell of 108 atoms at four k-points", "program": "Our DFT code, after the semilocal runs in VASP 6.6.1, with our own scripts for the search, the relaxations and the size correction", "known_error": "As it's run here, against 9 measured levels of interstitials (all in Si or Ge), this method was 0.23 eV off on average, or 20% of the gap (54% at worst), and mostly too high, where guessing mid-gap is 26% off. Any that it didn't find in the gap (2) count as at its edge. That missed our pass mark, since it lacked over a fifth of the levels. It gave no value for 1 more. The tests of the method as it's run here weren't blind: the calculation, and our rules for which values count, were refined after results on those cases had been seen, though nothing was fitted to them."}, "values": {"stable_charges": null, "transition_levels": null}}}, "formation_energy_from_the_elements_in_mid_gap": {"about": "The guest comes from its element at 0 K, and any atom that it replaces returns to its own, so no compound limits their chemical potentials. The Fermi level is in the middle of HSE06's gap, and each method has its own lowest charge there. The elements have r²SCAN's structures and magnetic orders in each method, but for weak moments and moves worth under 0.05 eV, and any change that r²SCAN found in a larger supercell is added in each. Unless it's noted otherwise, the r²SCAN and rev-vdW-DF2 values are VASP's, shifted by our DFT code's difference from it on single points in r²SCAN. The HSE06 value comes from the same code and supercells as its levels, with no dispersion forces. The rev-vdW-DF2 value comes from single points in VASP on r²SCAN's structures and spins, at each charge within 0.5 eV of the lowest in r²SCAN. HSE06's and rev-vdW-DF2's formation energies haven't been checked against measurements. The charge in mid-gap is +1 in r²SCAN+rVV10, +2 in HSE06, +1 in rev-vdW-DF2. HSE06's value rests on elemental Co, and a hybrid is poorly suited to a magnetic metal.", "r²SCAN+rVV10": {"program": "VASP, shifted towards our DFT code", "charge": 1, "energy_eV": -0.28}, "HSE06": {"program": "our DFT code", "charge": 2, "energy_eV": -0.98, "by_charge_with_fermi_level_at_valence_band_top_eV": {"+2": -2.85, "+1": -1.88}}, "rev-vdW-DF2": {"program": "VASP, shifted towards our DFT code", "charge": 1, "energy_eV": 0.17}, "agreement": {"on_the_sign": "they disagree", "spread_eV": 1.15, "spread_as_percent_of_the_mean_size": 241}}, "explaining_quantities": {"about": "These are for the first supercell, and the charges that came out stable, except those whose energy is only an estimate. Each functional relaxes from the last one's structure, and stops once it's predicted to gain under 8 meV more (16 in r²SCAN, after its first step), so distances may be a few hundredths of an Å off its own minimum, or still the last one's. One k-point can split bonds that should be equal, by as much as 6% for a soft centre in a narrow gap, and so a splitting of that size doesn't show a real distortion. A guest's move off its site may be false too. Orbitals are Kohn–Sham ones at the supercell's one k-point, which misses the band edges, and count from that functional's own valence-band top with no correction for the cell's charge, so they aren't transition levels. The nearest atoms needn't all be bonded.", "host_band_edges_on_r²SCAN+rVV10's_structure_with_the_mean_potentials_aligned": {"r²SCAN+rVV10": {"valence_band_top_eV": 0.0, "conduction_band_bottom_eV": 1.35}, "HSE06": {"valence_band_top_eV": -0.3, "conduction_band_bottom_eV": 1.55}}, "host_static_permittivity_in_r²SCAN_principal_values": [5.4, 35.5, 35.5], "r²SCAN+rVV10": {"moments_and_shares": "within VASP's atomic spheres", "by_charge": {"+2": {"nearest_atoms_Å": {"S": [2.5, 2.5, 2.5, 2.5, 2.52, 2.52]}, "largest_move_of_a_host_atom_Å": 0.23, "the_cell's_moment_μB": 3, "moment_on_the_guest_μB": 2.49, "highest_filled_orbital": {"eV": -0.26, "percent_on_the_guest": 3}, "lowest_empty_orbital": {"eV": 0.71, "percent_on_the_guest": 87}}, "+1": {"nearest_atoms_Å": {"S": [2.51, 2.51, 2.52, 2.52, 2.53, 2.53], "Hf": [3.0, 3.01]}, "largest_move_of_a_host_atom_Å": 0.08, "the_cell's_moment_μB": 2, "moment_on_the_guest_μB": 1.89, "highest_filled_orbital": {"eV": 0.48, "percent_on_the_guest": 92}, "lowest_empty_orbital": {"eV": 1.53, "percent_on_the_guest": 3}}, "-1": {"nearest_atoms_Å": {"S": [2.18, 2.19, 2.2, 2.25]}, "largest_move_of_a_host_atom_Å": 0.12, "the_cell's_moment_μB": 0, "highest_filled_orbital": {"eV": 0.98, "percent_on_the_guest": 73}, "lowest_empty_orbital": {"eV": 1.46, "percent_on_the_guest": 3}}}}, "HSE06": {"moments_and_shares": "Hirshfeld's and Voronoi's, in our DFT code", "by_charge": {"+2": {"nearest_atoms_Å": {"S": [2.5, 2.5, 2.5, 2.5, 2.51, 2.52]}, "largest_move_of_a_host_atom_Å": 0.28, "the_cell's_moment_μB": 3, "moment_on_the_guest_μB": 2.58, "highest_filled_orbital": {"eV": -0.28, "percent_on_the_guest": 1}, "lowest_empty_orbital": {"eV": 1.81, "percent_on_the_guest": 30}}, "+1": {"nearest_atoms_Å": {"S": [2.51, 2.52, 2.53, 2.53, 2.53, 2.53], "Hf": [3.0, 3.0]}, "largest_move_of_a_host_atom_Å": 0.07, "the_cell's_moment_μB": 2, "moment_on_the_guest_μB": 1.93, "highest_filled_orbital": {"eV": 0.36, "percent_on_the_guest": 58}, "lowest_empty_orbital": {"eV": 2.06, "percent_on_the_guest": 1}}}}, "DD-RSH-CAM": {"moments_and_shares": "Hirshfeld's and Voronoi's, in our DFT code", "by_charge": {"+2": {"is_settled": false, "nearest_atoms_Å": {"S": [2.52, 2.52, 2.53, 2.53, 2.54, 2.54]}, "largest_move_of_a_host_atom_Å": 0.32, "the_cell's_moment_μB": 3, "moment_on_the_guest_μB": 2.76, "highest_filled_orbital": {"eV": -0.3, "percent_on_the_guest": 1}, "lowest_empty_orbital": {"eV": 2.22, "percent_on_the_guest": 4}}, "+1": {"is_settled": false, "nearest_atoms_Å": {"S": [2.51, 2.51, 2.53, 2.53, 2.54, 2.54]}, "largest_move_of_a_host_atom_Å": 0.24, "the_cell's_moment_μB": 2, "moment_on_the_guest_μB": 2.7, "highest_filled_orbital": {"eV": 1.7, "percent_on_the_guest": 6}, "lowest_empty_orbital": {"eV": 2.18, "percent_on_the_guest": 1}}}}}, "structure": {"host": {"relaxed_in": "r²SCAN+rVV10", "relaxed_by": "our DFT code", "cell": {"a": 3.63, "c": 5.88}, "sites": [["Hf", "1a", 0, 0, 0], ["S", "2d", "1/3", "2/3", 0.2446]], "starting_structure": "a calculated one from the Materials Project"}, "defect_in_r²SCAN+rVV10": {"supercell_vectors_Å": [[10.891, 0.0, 0.0], [5.446, 9.432, 0.0], [0.0, 0.0, 11.76]], "the_16_nearest_atoms_from_the_guest_by_charge_Å": {"+2": [["S", 1.74, -0.99, -1.49], ["S", -1.74, -1.0, -1.49], ["S", 1.74, 1.0, 1.5], ["S", -1.74, 0.99, 1.49], ["S", 0.0, 2.03, -1.5], ["S", -0.01, -2.03, 1.5], ["Hf", 0.0, 0.02, -3.17], ["Hf", 0.0, -0.02, 3.17], ["S", 0.0, -4.16, -1.46], ["S", 0.0, 4.16, 1.46], ["S", -3.61, 2.1, -1.46], ["S", 3.61, -2.1, 1.46], ["S", 3.62, 2.1, -1.46], ["S", -3.62, -2.11, 1.46], ["Hf", -1.81, -3.15, -2.92], ["Hf", 1.81, 3.15, 2.92]], "+1": [["S", 1.77, 1.02, 1.45], ["S", -1.77, -1.02, -1.45], ["S", -1.79, 1.02, 1.45], ["S", 1.79, -1.02, -1.46], ["S", -0.01, -2.06, 1.46], ["S", 0.01, 2.06, -1.46], ["Hf", -0.01, -0.01, 3.0], ["Hf", 0.01, 0.01, -3.01], ["S", -0.01, 4.18, 1.46], ["S", 0.01, -4.18, -1.47], ["S", -3.61, 2.1, -1.47], ["S", 3.62, -2.1, 1.47], ["S", -3.63, -2.1, 1.47], ["S", 3.63, 2.1, -1.47], ["Hf", 1.8, 3.15, 2.9], ["Hf", 3.63, -0.01, 2.9]], "-1": [["S", -1.82, 1.08, -0.54], ["S", 0.02, -2.12, -0.53], ["S", 1.84, 1.06, -0.54], ["S", 0.03, 0.01, 2.25], ["Hf", -1.76, -1.02, -1.98], ["Hf", 1.78, -1.02, -1.99], ["Hf", 0.01, 2.05, -2.0], ["S", 0.01, 0.0, -3.52], ["S", -3.62, -2.09, -0.6], ["S", 0.01, 4.19, -0.6], ["S", 3.64, -2.09, -0.6], ["Hf", -1.8, -1.05, 3.74], ["Hf", 0.02, 2.11, 3.75], ["Hf", 1.84, -1.05, 3.75], ["S", -3.62, 0.01, 2.34], ["S", -1.79, -3.15, 2.35]]}}}, "notes": {"on all the methods": ["Charges from +3 to −1 were calculated, in a supercell of 54 atoms whose images lie 10.9 Å apart. There, at one mean-value k-point, away from Γ, VASP relaxed 87 defect structures with PBEsol, and then, with r²SCAN+rVV10, the best at each charge that the defect held. A relaxation stops, often at its first step in the second functional, once it is predicted to gain under 4 meV more in the first or 8 meV in the second (16 after its first step), and that gain is counted. One that runs out of steps may have up to 50 meV left. The size correction (after Kumagai and Oba) uses a static permittivity of 5 to 36 by axis. Of the structures in PBEsol, 52 began from random places, at charges of +3, +2, +1, 0 and −1. Where PBEsol left other forms near the best there, the lowest few were relaxed in r²SCAN+rVV10 too. Last, six in PBEsol began from the best structure of a nearby charge. That stage found no clearly lower state that is counted. Since the first supercell's size can decide between close structures, one more of them, at a charge of +2, was relaxed in r²SCAN+rVV10 in a larger one too. No clearly lower state came of that.", "Only its likeliest places and some random ones were calculated, so a lower one may have been missed.", "A guest that takes a host atom's site, and leaves that atom between the others, can count as this defect too, but the search often misses such forms. The values aren't compared with those of the two as separate defects, which may cost less.", "Every value leaves out spin–orbit coupling, which in r²SCAN+rVV10 hardly changes the host's gap.", "The host was relaxed with its symmetry kept. On a coarser k-mesh that both codes took, VASP's gap with the supercell's PAW files differs from our DFT code's in HSE06 by −0.019 eV (−1.0%), and in DD-RSH-CAM by −0.070 eV (−3.4%). The conduction-band bottom is set by our DFT code's gap, so depths below it from VASP's cells would change by as much against VASP's own.", "DD-RSH-CAM's share of exact exchange comes from the electronic permittivity in r²SCAN, and wasn't made self-consistent. Fitted to the screening in the random-phase approximation on r²SCAN's bands, its inverse range is 1.31 Å⁻¹.", "The search can still miss a lower structure. In 91 settled defects of a random sample, twelve further random starting structures at each charge that they held lowered the least energy at some Fermi level by over 0.1 eV in 11, in r²SCAN's first supercell. The median of those falls was 0.4 eV (17% of the gap), and the largest 1.9 eV. Counting unstable charges too, 27 of 424 states fell by over 0.1 eV. This record's values include no such further random structures.", "To scale any error here, 0.1 eV is 5.4% of this crystal's gap in HSE06. The tests and other runs of ours that the methods' notes cite mostly used earlier builds of the programs."], "on r²SCAN+rVV10": ["Aligned by the mean electrostatic potential, HSE06's valence-band top lies 0.30 eV below r²SCAN+rVV10's, and its conduction-band bottom 0.20 eV above r²SCAN+rVV10's, whose gap is 1.35 eV with the supercell's settings. Unless it is said below, a deep level stays put while those edges move, so its depth changes by that edge's shift.", "With r²SCAN+rVV10, VASP also relaxed the states that are stable or nearly so in a larger supercell, of 108 atoms whose images lie 13.9 Å apart, and corrected them likewise. That changed their energies by +0.80 eV at +3, +0.36 eV at +2, +0.11 eV at +1, −0.02 eV at 0 and −0.13 eV at −1. In that cell they and the perfect crystal were last relaxed with four k-points in place of one, which by itself changed their energies by up to 0.02 eV. The results include those changes, while the structures and the relaxation that follows a capture are the first cell's. Any other charge takes the change of the nearest one that was repeated. Counting from the valence-band top, the first cell alone gave (+3/+2) at 0.04 eV; (+2/+1) at 0.83 eV; (+1/−1) at 1.78 eV. A still larger cell might move (+2/+1), (+1/−1) and the formation energy by up to as much again, either way.", "The level (+1/−1) takes more than one electron at once, but there the charge 0 lies 0.06 eV higher, so near that a negative U isn't shown.", "At a charge of +2, with three unpaired electrons and 87% of the atoms' spin on one Co, it has 6 S at 2.51 Å. At a charge of +1, with two unpaired electrons and 91% of the atoms' spin on one Co, it has 6 S at 2.52 Å and 2 Hf at 3.00 Å. At a charge of −1, it has 4 S at 2.18 to 2.25 Å.", "At a charge of +2 the defect can capture an electron from the conduction-band bottom, which frees 1.28 eV. The atoms then move, by 3.5 amu^½ Å in mass-weighted distance, and give 0.32 eV to phonons, so the emission peaks at 0.96 eV. Of that relaxation, 0.16 eV is the correction for the cell's size, mostly for the ions' polarisation beyond it. The motion and its forces are only those within the cell. By the forces that set off that motion, the phonons' mean energy is 22 meV, and so the Huang–Rhys factor is 15. That makes the band 0.20 eV wide at half its height in the cold, and 0.31 eV at 300 K. The two states' parabolas cross 0.72 eV up, which is the classical barrier to capture without light. Any error in HSE06's gap passes into these energies. Stiff modes rule the phonons' mean energy, so the Huang–Rhys factor is a lower bound. This isn't the light of a transition within Co's own d or f shells, which wasn't calculated. In our tests of an earlier version of this method in GaN, emission peaks were 0.15 to 0.9 eV too low, or 4 to 26% of its gap.", "Where Co has a partly filled d or f shell, its levels are less sure, since r²SCAN misplaces such a shell.", "With the Fermi level less than 1.20 eV above the valence-band top its energy is below zero, so it would form until it had pushed the Fermi level back.", "The chemical potentials rest on energies at 0 K in r²SCAN+rVV10, by our DFT code, of the elements, the host and any competing phases, each relaxed within its symmetry and searched for lower magnetic states in small cells. Those phases were picked from lists of known and predicted crystals by earlier calculations and learned potentials' estimates, so one may have been missed. Unmeasured cells that seem to be only the host with a little of the guest weren't counted.", "Only the nearest neighbours are listed, so longer bonds may be left out."], "on HSE06": ["Our DFT code then relaxed the perfect cell and six of the defect's structures in HSE06, on the same lattice but without dispersion forces. The perfect cell's atoms moved by up to 0.01 Å, which gained 0.01 eV, and the defect's structures were given the same moves beforehand. The valence-band top and the gap of 1.86 eV are HSE06's by our DFT code for the crystal's own cell, whose atoms were relaxed likewise, but on a k-mesh and with its symmetry kept. That widened the gap by 0.01 eV.", "At each structure's end our DFT code searched for a lower electronic state, with the net spin free. The atoms were held in that search, so it can miss a state that is lower only once they have moved. At a charge of −1 it found a state 0.23 eV lower, with a net moment of 2.0 μB, which isn't counted, since a carrier is in a band or a wide orbital there, which gains too much by exchange with itself in so small a cell.", "With r²SCAN+rVV10, VASP also relaxed the states that are stable or nearly so in a larger supercell, of 108 atoms whose images lie 13.9 Å apart, and corrected them likewise. That changed their energies by +0.80 eV at +3, +0.36 eV at +2, +0.11 eV at +1, −0.02 eV at 0 and −0.13 eV at −1. In that cell they and the perfect crystal were last relaxed with four k-points in place of one, which by itself changed their energies by up to 0.02 eV. HSE06 wasn't run in that cell, and its energies at those charges are given the same changes. A still larger cell might move a level by up to as much again, either way. Any other charge takes the change of the nearest one that was repeated.", "As the Fermi level rises through the gap, the defect's charge goes from +2 to +1, then 0. (+2/+1) lies 0.97 eV above the valence-band top and 0.89 eV below the conduction-band bottom. (+1/0) isn't settled: at a charge of 0, a further electron may well be held like the one before it, but this method can't show by how much. It isn't known whether the defect can turn negative.", "Counting from the valence-band top, the study from r²SCAN+rVV10's energies, in HSE06's gap of 1.85 eV on r²SCAN's structure, has (+2/+1) at 0.58 eV; (+1/−1) at 1.66 eV.", "At a charge of +2, with three unpaired electrons and 86% of the atoms' spin on one Co, it has 6 S at 2.50 Å. At a charge of +1, with two unpaired electrons and 90% of the atoms' spin on one Co, it has 6 S at 2.52 Å and 2 Hf at 3.00 Å.", "At a charge of −1 it can rearrange, but the best such structure that was found misses being stable by 0.78 eV where it comes nearest: it has 4 S at 2.19 to 2.27 Å.", "The defect's own relaxation in HSE06 gained 0.04 eV at +3, 0.02 eV at +2, 0.01 eV at +1, 0.13 eV at 0 and 0.04 eV at −1.", "At a charge of +1 the defect can capture a hole from the valence-band top, which frees 0.97 eV. The atoms then move, by 4.6 amu^½ Å in mass-weighted distance, and give 0.45 eV to phonons, so the emission peaks at 0.52 eV. Of that relaxation, 0.21 eV is the correction for the cell's size, mostly for the ions' polarisation beyond it. The motion and its forces are only those within the cell. By the forces that set off that motion, the phonons' mean energy is 24 meV, and so the Huang–Rhys factor is 19. That makes the band 0.24 eV wide at half its height in the cold, and 0.37 eV at 300 K. The two states' parabolas cross 0.15 eV up, which is the classical barrier to capture without light. Any error in HSE06's gap passes into these energies. Stiff modes rule the phonons' mean energy, so the Huang–Rhys factor is a lower bound. This isn't the light of a transition within Co's own d or f shells, which wasn't calculated. This hybrid's light, as it's calculated here, wasn't checked against measurement.", "Where Co has a partly filled d or f shell, its levels are less sure, since its starting structures and spins come from semilocal functionals, and a hybrid too can misplace such a shell.", "These further numbers aren't settled. By HSE06's own states, at +3, +2, +1, 0 and −1, (+1/0) lies 0.28 eV inside the conduction band.", "Only the nearest neighbours are listed, so longer bonds may be left out."], "on DD-RSH-CAM": ["Our DFT code then relaxed the perfect cell and eight of the defect's structures in DD-RSH-CAM, on the same lattice but without dispersion forces. The perfect cell's atoms moved by up to 0.01 Å, which gained 0.02 eV, and the defect's structures were given the same moves beforehand. The valence-band top and the gap of 2.07 eV are DD-RSH-CAM's by our DFT code for the crystal's own cell, whose atoms were relaxed likewise, but on a k-mesh and with its symmetry kept. That hardly changed the gap. DD-RSH-CAM's share of exact exchange falls from 100% at short range to 13% at long range, which is the inverse of the crystal's electronic permittivity, and is half way between at 0.4 Å. Where a band edge is made of d levels whose shell isn't full, DD-RSH-CAM's gap can be far too wide: by 1 to 3 eV in the monoxides from MnO to NiO (Liu et al., 2020, J. Phys.: Condens. Matter 32, 015502). In our tests it is 0.7 eV too wide in TiO₂, whose shell is empty, and in LiCoO₂, whose cobalt has no moment, it is 6.5 eV where HSE06 gives 4.2.", "At each structure's end our DFT code searched for a lower electronic state, with the net spin free. The atoms were held in that search, so it can miss a state that is lower only once they have moved. At a charge of +3 it found a state 1.81 eV lower, with a net moment of 2.0 μB, which isn't counted, since a carrier is in a band or a wide orbital there, which gains too much by exchange with itself in so small a cell. At a charge of −1 it found a state 2.17 eV lower, with a net moment of 2.0 μB, which isn't counted, since a carrier is in a band or a wide orbital there, which gains too much by exchange with itself in so small a cell.", "At a charge of +1 the defect was also relaxed from the structure and spin that it has in HSE06, which gave no clearly lower state that it holds tightly. At a charge of 0 the defect was also relaxed from the structure and spin that it has in HSE06, which gave no clearly lower state that it holds tightly.", "With r²SCAN+rVV10, VASP also relaxed the states that are stable or nearly so in a larger supercell, of 108 atoms whose images lie 13.9 Å apart, and corrected them likewise. That changed their energies by +0.80 eV at +3, +0.36 eV at +2, +0.11 eV at +1, −0.02 eV at 0 and −0.13 eV at −1. In that cell they and the perfect crystal were last relaxed with four k-points in place of one, which by itself changed their energies by up to 0.02 eV. DD-RSH-CAM wasn't run in that cell, and its energies at those charges are given the same changes. A still larger cell might move a level by up to as much again, either way. Any other charge takes the change of the nearest one that was repeated.", "Its levels in DD-RSH-CAM aren't settled, since at a charge of +1 a carrier has a wide orbital, which in so small a cell gains up to 0.2 eV too much by exchange with itself.", "Counting from the valence-band top, the study from r²SCAN+rVV10's energies, in HSE06's gap of 1.9 eV, has (+2/+1) at 0.58 eV; (+1/−1) at 1.66 eV. That puts (+2/+1) 1.28 eV and (+1/−1) 0.20 eV below HSE06's conduction-band bottom.", "These further numbers aren't settled. By DD-RSH-CAM's own states, at +3, +2, +1, 0 and −1, (+2/+1) lies 0.34 eV below the conduction-band bottom. The energy of so spread an electron depends on the cell. At its one k-point, the perfect crystal's lowest empty level lies 0.25 eV above the conduction-band bottom, and the electron gains up to 0.23 eV by exchange with itself."]}, "run_times": ["HSE06 single point, with a search for lower states, in our DFT code, 2 runs (54 to 55 atoms): 677 to 4,900 s each on 8 vCPUs (Intel Xeon).", "HSE06 relaxation, with a search for lower states, in our DFT code, 7 runs (54 to 55 atoms): 625 to 9,982 s each on 8 vCPUs (AMD EPYC, Intel Xeon).", "HSE06 band edges of the host in our DFT code, 2 runs (3 atoms): 14 to 30 s each on 16 vCPUs (Intel Xeon).", "HSE06 relaxation of the host's own cell in our DFT code (3 atoms): 13 s on 8 vCPUs (Intel Xeon).", "DD-RSH-CAM single point, with a search for lower states, in our DFT code (54 atoms): 1,338 s on 8 vCPUs (AMD EPYC).", "DD-RSH-CAM relaxation, with a search for lower states, in our DFT code, 9 runs (54 to 55 atoms): 932 to 17,510 s each on 8 vCPUs (AMD EPYC, Intel Xeon).", "DD-RSH-CAM band edges of the host in our DFT code, 2 runs (3 atoms): 13 to 16 s each on 16 vCPUs (AMD EPYC, Intel Xeon).", "DD-RSH-CAM relaxation of the host's own cell in our DFT code (3 atoms): 11 s on 8 vCPUs (AMD EPYC).", "HSE06 single point of a reference in our DFT code (2 atoms): 239 s on 8 vCPUs (AMD EPYC).", "r²SCAN+rVV10 single point, with a search for lower states, in our DFT code, 4 runs (54 to 55 atoms): 97 to 634 s each on 8 vCPUs (AMD EPYC, Intel Xeon).", "r²SCAN+rVV10 single point of a reference in our DFT code (2 atoms): 22 s on 8 vCPUs (AMD EPYC)."]}